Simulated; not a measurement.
{"series": "Hyperfine couplings: single H atoms in oxygen vacancies in amorphous In–Ga oxide (In:Ga = 3:1)", "what_changes": "the site", "about": "These values are gathered from the members' own records, and the series may have further members that aren't given here. A pair of members is compared in the methods that have both. The methods disagree on it if two put it in opposite orders, each by more than any stated margin, and it's otherwise too close to tell if one is within that margin. Signs are counted likewise. A percentage is null where the mean size is within the margin. Agreement between methods doesn't show that they're right.", "quantities": [{"quantity": "the standard deviation of the whole ESR pattern at charge 0 (with one electron trapped on metals), in mT", "methods_and_checks": ["Plane-wave PAW DFT in VASP 6.6.1, with the potentials In_d, Ga_d_GW, Zn, O and H, at 450 eV, in a periodic amorphous cell of about 72 metal atoms, made self-consistent at the one k-point (¼, ¼, ¼). Each run begins with a rough one in PBEsol, which in a charged cell gives a BRMIX warning, as it starts from neutral atoms. Every run is a single point at a structure that r²SCAN relaxed in our DFT code, in a cell that a learned potential had quenched. A defect's structure is a minimum from a search about one site. It needn't be the lowest there, nor its charge the stable one. The cell has one defect for about 100 O, and a uniform background cancels any charge. Its O are matched to the perfect film's by the least movement, which also names any vacant site, and a distance from the defect is from the nearest of that site and its H. r²SCAN and LAK are meta-GGAs, and HSE06 is a screened hybrid. A hyperfine coupling, as ESR or ENDOR sees it, is between the cell's one unpaired electron and a nucleus, with the atoms at rest, scalar relativity and no spin–orbit coupling. It has an isotropic (Fermi contact) part and a dipolar one, and its principal values include both. The core's polarisation is included for O, and left out for the metals. The nuclear g-factors are 5.586 for ¹H, −0.758 for ¹⁷O, 1.231 for ¹¹⁵In, 1.344 for ⁶⁹Ga and 0.350 for ⁶⁷Zn, from PySCF's table. An atom's spin is that within its own sphere, so the atoms' spins add up to less than one, and H's small sphere holds only about 37% of a neutral H atom's. The spread is the share of the atoms over which the spin lies, by the participation ratio of their spins' sizes. The pattern's standard deviation is that in field of all the ESR lines together, resolved splittings included, from the couplings of all the cell's In, Ga and H, taken as those isotopes, over all directions, at a g of 2 and in a much greater field. It isn't one line's width, and where one nucleus gives most of it, ESR may see separate lines. In, Ga and Zn count as bonded to O within 2.65, 2.35 and 2.5 Å, and to H within 2.45, 2.2 and 2.25, and H to O within 1.3. Such a form is almost never the stable one, and many sites have none. Of about 2,100, 99% lay over the mean of the two neighbouring charges in HSE06, and a neutral H atom by 1.7 to 3.2 eV. In eight small radicals in r²SCAN, each element's largest principal values were on average within 3% of those of PySCF with all electrons. In another, whose spin lies in a p orbital of O, r²SCAN's isotropic part there was 50% too large, and HSE06's 4%. At a Zn with spin in its d shell, the core's term that is left out can exceed the isotropic coupling. In six defects' cells in r²SCAN, four k-points moved the largest isotropic coupling by at most 3%, though in three the gap closed, so a larger cell, which wasn't tried, might not hold the electron so. LAK's and HSE06's values are at r²SCAN's structure, and would differ at their own. No second code has repeated a film. Against the largest principal values at ten nuclei, of interstitial Zn in ZnSe, H in CaF₂, muonium in MgO and the radicals ZnH, GaO and InO, HSE06's median miss was 5%, with eight within 30%, which passes our bars of 15% and three quarters. r²SCAN's was 5%, and LAK's 6%. But the only Ga and In among them, in GaO and InO, were 46 and 68% too small in HSE06, 30 and 44% in r²SCAN, and 10 and 12% in LAK. We found no measured coupling of a vacancy, or in a film."], "members": [{"member": "cell 1, site 102", "note": "Its form is shallow in r²SCAN, and may ionise in a larger cell.", "r²SCAN": 409.6, "LAK": 418.5, "HSE06": 432.8}, {"member": "cell 3, site 142"}, {"member": "cell 3, site 144", "note": "Its form lies over another that a wider search found at its site."}, {"member": "cell 5, site 78", "note": "Its form is shallow in r²SCAN, and may ionise in a larger cell.", "r²SCAN": 654.9, "LAK": 721.4, "HSE06": 718.5}, {"member": "cell 7, site 156", "note": "Its form is shallow in r²SCAN, and may ionise in a larger cell."}]}, {"quantity": "¹H's isotropic coupling at an H that isn't a hydroxyl's at charge 0 (with one electron trapped on metals), in MHz", "methods_and_checks": ["Plane-wave PAW DFT in VASP 6.6.1, with the potentials In_d, Ga_d_GW, Zn, O and H, at 450 eV, in a periodic amorphous cell of about 72 metal atoms, made self-consistent at the one k-point (¼, ¼, ¼). Each run begins with a rough one in PBEsol, which in a charged cell gives a BRMIX warning, as it starts from neutral atoms. Every run is a single point at a structure that r²SCAN relaxed in our DFT code, in a cell that a learned potential had quenched. A defect's structure is a minimum from a search about one site. It needn't be the lowest there, nor its charge the stable one. The cell has one defect for about 100 O, and a uniform background cancels any charge. Its O are matched to the perfect film's by the least movement, which also names any vacant site, and a distance from the defect is from the nearest of that site and its H. r²SCAN and LAK are meta-GGAs, and HSE06 is a screened hybrid. A hyperfine coupling, as ESR or ENDOR sees it, is between the cell's one unpaired electron and a nucleus, with the atoms at rest, scalar relativity and no spin–orbit coupling. It has an isotropic (Fermi contact) part and a dipolar one, and its principal values include both. The core's polarisation is included for O, and left out for the metals. The nuclear g-factors are 5.586 for ¹H, −0.758 for ¹⁷O, 1.231 for ¹¹⁵In, 1.344 for ⁶⁹Ga and 0.350 for ⁶⁷Zn, from PySCF's table. An atom's spin is that within its own sphere, so the atoms' spins add up to less than one, and H's small sphere holds only about 37% of a neutral H atom's. The spread is the share of the atoms over which the spin lies, by the participation ratio of their spins' sizes. The pattern's standard deviation is that in field of all the ESR lines together, resolved splittings included, from the couplings of all the cell's In, Ga and H, taken as those isotopes, over all directions, at a g of 2 and in a much greater field. It isn't one line's width, and where one nucleus gives most of it, ESR may see separate lines. In, Ga and Zn count as bonded to O within 2.65, 2.35 and 2.5 Å, and to H within 2.45, 2.2 and 2.25, and H to O within 1.3. Such a form is almost never the stable one, and many sites have none. Of about 2,100, 99% lay over the mean of the two neighbouring charges in HSE06, and a neutral H atom by 1.7 to 3.2 eV. In eight small radicals in r²SCAN, each element's largest principal values were on average within 3% of those of PySCF with all electrons. In another, whose spin lies in a p orbital of O, r²SCAN's isotropic part there was 50% too large, and HSE06's 4%. At a Zn with spin in its d shell, the core's term that is left out can exceed the isotropic coupling. In six defects' cells in r²SCAN, four k-points moved the largest isotropic coupling by at most 3%, though in three the gap closed, so a larger cell, which wasn't tried, might not hold the electron so. LAK's and HSE06's values are at r²SCAN's structure, and would differ at their own. No second code has repeated a film. Against the largest principal values at ten nuclei, of interstitial Zn in ZnSe, H in CaF₂, muonium in MgO and the radicals ZnH, GaO and InO, HSE06's median miss was 5%, with eight within 30%, which passes our bars of 15% and three quarters. r²SCAN's was 5%, and LAK's 6%. But the only Ga and In among them, in GaO and InO, were 46 and 68% too small in HSE06, 30 and 44% in r²SCAN, and 10 and 12% in LAK. We found no measured coupling of a vacancy, or in a film."], "members": [{"note": "Its form is shallow in r²SCAN, and may ionise in a larger cell.", "r²SCAN": 2.0, "LAK": 2.0, "HSE06": 2.0}, {"note": "Its form lies over another that a wider search found at its site.", "HSE06": 9.0}, {"note": "Its form is shallow in r²SCAN, and may ionise in a larger cell.", "r²SCAN": 38.0, "HSE06": 30.0}, {"note": "Its form is shallow in r²SCAN, and may ionise in a larger cell."}]}, {"quantity": "¹¹⁵In's isotropic coupling at the metal with the most spin at charge 0 (with one electron trapped on metals), in MHz", "methods_and_checks": ["Plane-wave PAW DFT in VASP 6.6.1, with the potentials In_d, Ga_d_GW, Zn, O and H, at 450 eV, in a periodic amorphous cell of about 72 metal atoms, made self-consistent at the one k-point (¼, ¼, ¼). Each run begins with a rough one in PBEsol, which in a charged cell gives a BRMIX warning, as it starts from neutral atoms. Every run is a single point at a structure that r²SCAN relaxed in our DFT code, in a cell that a learned potential had quenched. A defect's structure is a minimum from a search about one site. It needn't be the lowest there, nor its charge the stable one. The cell has one defect for about 100 O, and a uniform background cancels any charge. Its O are matched to the perfect film's by the least movement, which also names any vacant site, and a distance from the defect is from the nearest of that site and its H. r²SCAN and LAK are meta-GGAs, and HSE06 is a screened hybrid. A hyperfine coupling, as ESR or ENDOR sees it, is between the cell's one unpaired electron and a nucleus, with the atoms at rest, scalar relativity and no spin–orbit coupling. It has an isotropic (Fermi contact) part and a dipolar one, and its principal values include both. The core's polarisation is included for O, and left out for the metals. The nuclear g-factors are 5.586 for ¹H, −0.758 for ¹⁷O, 1.231 for ¹¹⁵In, 1.344 for ⁶⁹Ga and 0.350 for ⁶⁷Zn, from PySCF's table. An atom's spin is that within its own sphere, so the atoms' spins add up to less than one, and H's small sphere holds only about 37% of a neutral H atom's. The spread is the share of the atoms over which the spin lies, by the participation ratio of their spins' sizes. The pattern's standard deviation is that in field of all the ESR lines together, resolved splittings included, from the couplings of all the cell's In, Ga and H, taken as those isotopes, over all directions, at a g of 2 and in a much greater field. It isn't one line's width, and where one nucleus gives most of it, ESR may see separate lines. In, Ga and Zn count as bonded to O within 2.65, 2.35 and 2.5 Å, and to H within 2.45, 2.2 and 2.25, and H to O within 1.3. Such a form is almost never the stable one, and many sites have none. Of about 2,100, 99% lay over the mean of the two neighbouring charges in HSE06, and a neutral H atom by 1.7 to 3.2 eV. In eight small radicals in r²SCAN, each element's largest principal values were on average within 3% of those of PySCF with all electrons. In another, whose spin lies in a p orbital of O, r²SCAN's isotropic part there was 50% too large, and HSE06's 4%. At a Zn with spin in its d shell, the core's term that is left out can exceed the isotropic coupling. In six defects' cells in r²SCAN, four k-points moved the largest isotropic coupling by at most 3%, though in three the gap closed, so a larger cell, which wasn't tried, might not hold the electron so. LAK's and HSE06's values are at r²SCAN's structure, and would differ at their own. No second code has repeated a film. Against the largest principal values at ten nuclei, of interstitial Zn in ZnSe, H in CaF₂, muonium in MgO and the radicals ZnH, GaO and InO, HSE06's median miss was 5%, with eight within 30%, which passes our bars of 15% and three quarters. r²SCAN's was 5%, and LAK's 6%. But the only Ga and In among them, in GaO and InO, were 46 and 68% too small in HSE06, 30 and 44% in r²SCAN, and 10 and 12% in LAK. We found no measured coupling of a vacancy, or in a film."], "members": [{"member": "cell 1, site 102, In 6 (4 O)", "note": "Its form is shallow in r²SCAN, and may ionise in a larger cell.", "r²SCAN": 3766.0, "LAK": 3880.0, "HSE06": 3980.0}, {"note": "Its form lies over another that a wider search found at its site."}, {"member": "cell 5, site 78, In 52 (4 O)", "note": "Its form is shallow in r²SCAN, and may ionise in a larger cell.", "r²SCAN": 6367.0, "LAK": 7021.0, "HSE06": 6991.0}, {"note": "Its form is shallow in r²SCAN, and may ionise in a larger cell."}]}, {"quantity": "⁶⁹Ga's isotropic coupling at the metal with the most spin at charge 0 (with one electron trapped on metals), in MHz", "methods_and_checks": ["Plane-wave PAW DFT in VASP 6.6.1, with the potentials In_d, Ga_d_GW, Zn, O and H, at 450 eV, in a periodic amorphous cell of about 72 metal atoms, made self-consistent at the one k-point (¼, ¼, ¼). Each run begins with a rough one in PBEsol, which in a charged cell gives a BRMIX warning, as it starts from neutral atoms. Every run is a single point at a structure that r²SCAN relaxed in our DFT code, in a cell that a learned potential had quenched. A defect's structure is a minimum from a search about one site. It needn't be the lowest there, nor its charge the stable one. The cell has one defect for about 100 O, and a uniform background cancels any charge. Its O are matched to the perfect film's by the least movement, which also names any vacant site, and a distance from the defect is from the nearest of that site and its H. r²SCAN and LAK are meta-GGAs, and HSE06 is a screened hybrid. A hyperfine coupling, as ESR or ENDOR sees it, is between the cell's one unpaired electron and a nucleus, with the atoms at rest, scalar relativity and no spin–orbit coupling. It has an isotropic (Fermi contact) part and a dipolar one, and its principal values include both. The core's polarisation is included for O, and left out for the metals. The nuclear g-factors are 5.586 for ¹H, −0.758 for ¹⁷O, 1.231 for ¹¹⁵In, 1.344 for ⁶⁹Ga and 0.350 for ⁶⁷Zn, from PySCF's table. An atom's spin is that within its own sphere, so the atoms' spins add up to less than one, and H's small sphere holds only about 37% of a neutral H atom's. The spread is the share of the atoms over which the spin lies, by the participation ratio of their spins' sizes. The pattern's standard deviation is that in field of all the ESR lines together, resolved splittings included, from the couplings of all the cell's In, Ga and H, taken as those isotopes, over all directions, at a g of 2 and in a much greater field. It isn't one line's width, and where one nucleus gives most of it, ESR may see separate lines. In, Ga and Zn count as bonded to O within 2.65, 2.35 and 2.5 Å, and to H within 2.45, 2.2 and 2.25, and H to O within 1.3. Such a form is almost never the stable one, and many sites have none. Of about 2,100, 99% lay over the mean of the two neighbouring charges in HSE06, and a neutral H atom by 1.7 to 3.2 eV. In eight small radicals in r²SCAN, each element's largest principal values were on average within 3% of those of PySCF with all electrons. In another, whose spin lies in a p orbital of O, r²SCAN's isotropic part there was 50% too large, and HSE06's 4%. At a Zn with spin in its d shell, the core's term that is left out can exceed the isotropic coupling. In six defects' cells in r²SCAN, four k-points moved the largest isotropic coupling by at most 3%, though in three the gap closed, so a larger cell, which wasn't tried, might not hold the electron so. LAK's and HSE06's values are at r²SCAN's structure, and would differ at their own. No second code has repeated a film. Against the largest principal values at ten nuclei, of interstitial Zn in ZnSe, H in CaF₂, muonium in MgO and the radicals ZnH, GaO and InO, HSE06's median miss was 5%, with eight within 30%, which passes our bars of 15% and three quarters. r²SCAN's was 5%, and LAK's 6%. But the only Ga and In among them, in GaO and InO, were 46 and 68% too small in HSE06, 30 and 44% in r²SCAN, and 10 and 12% in LAK. We found no measured coupling of a vacancy, or in a film."]}]}